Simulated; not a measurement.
{"formula": "AgBiO2", "space_group": "P2_1/m", "property": "electronic permittivity and Born charges", "method": {"name": "HSE06 perturbation theory, with the ions held, on the structure from r²SCAN+rVV10", "program": "dft", "known_error": "In our tests of HSE06 on 19 crystals without moments, the electronic permittivity was typically 2% from the measured one, and at worst 35% too low."}, "notes": ["The indices and the reflectance, at normal incidence, hold well below the gap and above the vibrations, and the polarisability is by Clausius and Mossotti's relation. A single permittivity is a mean over directions, and the single index and the reflectance follow from the mean electronic permittivity. The principal indices are listed lowest first, and the birefringence is their spread.", "Tensors have x along a and y in the plane of a and b, and a Born tensor is that of the atom at its site's listed position, with a row for each direction of the field. An element's sites are numbered in the structure's order.", "The structure's stability wasn't tested in HSE06.", "The values leave out spin–orbit coupling.", "The remaining notes are on the crystal's structure and ground state.", "r²SCAN+rVV10 puts Cu's and Ag's filled d levels too high, so such a compound's gap is typically 0.8 to 1.5 eV too narrow, and can close."], "caution": "Some of these results are doubtful; see the notes after them.", "values": {"electronic_permittivity": 5.37, "refractive_index": 2.32, "principal_refractive_indices": [2.202, 2.324, 2.419], "birefringence": 0.217, "reflectance_below_the_gap": 0.158, "electronic_polarisability_Å3_per_formula_unit": 9.84, "electronic_permittivity_tensor": [[4.98, 0, -0.24], [0, 5.85, 0], [-0.24, 0, 5.27]], "born_charges_e": [{"site": "Ag", "mean": 0.89, "tensor": [[1.79, 0, 0.53], [0, 0.34, 0], [0.41, 0, 0.53]]}, {"site": "Bi", "mean": 4.14, "tensor": [[2.95, 0, -1.23], [0, 5.26, 0], [-1.13, 0, 4.22]]}, {"site": "O1", "mean": -2.53, "tensor": [[-2.39, 0, 0.28], [0, -3.18, 0], [0.51, 0, -2.03]]}, {"site": "O2", "mean": -2.5, "tensor": [[-2.35, 0, 0.41], [0, -2.42, 0], [0.2, 0, -2.72]]}]}, "structure": {"cell": {"a": 6.559, "b": 3.518, "c": 6.711, "beta": 116.16}, "sites": [["Ag", "2e", 0.0282, 0.25, 0.1793], ["Bi", "2e", 0.4337, 0.25, 0.7368], ["O", "2e", 0.3775, 0.25, 0.3051], ["O", "2e", 0.6827, 0.25, 0.0783]], "relaxed_in": "r²SCAN+rVV10", "starting_structure": "a calculated one from the Materials Project"}, "ground_state": {"method": "r²SCAN+rVV10", "program": "dft", "energy_above_hull_meV_per_atom": 26, "magnetic_order": "none"}, "notes_on_the_results": {"notes": ["Those differ slightly, which adds to the error of any difference between the runs, and can by itself fail a check.", "The field's k-mesh was a little too coarse. So HSE06's response is corrected by two thirds of the change that r²SCAN shows from that mesh to a converged one, since HSE06's electronic permittivity changed by about that share in our tests. Uncorrected, the mean electronic permittivity is 5.25.", "Light that passes straight through the layers has indices of 2.230 and 2.419, which differ by 0.190.", "Where the gap without exact exchange is narrow or closed, as it is here, HSE06's electronic permittivity can be far off. In our test on PbS, as HSE06 relaxed it, it was 24% too low.", "The remaining notes are on the crystal's structure and ground state.", "Learned potentials relaxed some other structures of this formula and put them higher, and DFT didn't calculate them, so one may still be lower."]}, "run_times": {"this_property": ["HSE06 single point (8 atoms, 32 k-points): 10 s on 16 vCPUs (AMD EPYC).", "HSE06 DFPT permittivity and Born charges with their ground state (8 atoms, 32 k-points): 5.3 min on 16 vCPUs (AMD EPYC).", "r²SCAN DFPT permittivity and Born charges with their ground state (8 atoms, 32 k-points): 69 s on 4 vCPUs (AMD EPYC).", "r²SCAN DFPT permittivity and Born charges with their ground state (8 atoms, 112 k-points, further k-points of its own for the field's response): 18 s on 16 vCPUs (AMD EPYC).", "Together these used 98 vCPU-minutes."]}}